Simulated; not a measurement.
{"series": "Guests making the same hops into vacancies of amorphous Mo₂C, in which only the guest changes", "guest": "Ge", "host": "amorphous Mo₂C", "what": "One Ge atom on a site of Mo, hopping into a vacancy of that site's element beside it. A real glass needn't diffuse by vacancies, which can close up, above all when it's warm.", "method": "Plane-wave PAW DFT in our DFT code, in neutral cells at the host's own lattice, with a Gaussian smearing of 0.1 eV and no vibrational terms. r²SCAN relaxed the atoms to about 0.025 eV/Å, and ran climbing-image elastic bands to 0.06, at the one k-point (¼, ¼, ¼) and without the program's default test that a top has only one unstable direction. Its energies are single points with a search for lower electronic states, on a shifted 2×2×2 mesh, with a smooth cutoff centred on 510 eV, and are extrapolated to no smearing. PBEsol and RPBE have the same structures, scaled to the host's volume in that functional, with no relaxation or search of their own, so a very low barrier can come out negative. They start from r²SCAN's state, or for a foreign guest from V to Ni afresh, with a moment on it.", "search": "The learned potential PET-MAD-S 1.6 tried 24 random vacancies, each with up to three of its nearest like atoms. 24 stayed open at both ends of a hop with a barrier, and each took its easiest such hop. r²SCAN ran 12 of them for the host's own atom, and these are among those that it confirmed. So they aren't a fair sample of all its sites, and probably favour that atom over a guest. A guest starts from that atom's band. The potential also relaxed three bowed paths for it, and r²SCAN ran the lowest that went another way, if that was about as low. Other neighbours' hops, and the vacancy's way back round the guest, weren't tried.", "definitions": "The substitution energy is that of exchanging a host atom for the guest, with both elements as reservoirs. It and the binding count from any lower state to which the host relaxed once its atom was put back (host_settled_by_eV). A vacancy's formation energy is against its own element too. The binding is positive where the guest makes the vacancy cheaper to form. The barrier is the path's top over its start. The activation over the host's own atom is the guest's barrier, less that atom's on the same hop and less the binding. An element's reference is its crystal, relaxed in each functional: diamond-type Ge; body-centred cubic Mo. A rate is (kT/h) exp(−barrier/kT), with that prefactor assumed, for a guest that is already at the start. It ignores the hop back, and so is no rate of diffusion. Neighbours lie within 0.45 Å of the sum of the two covalent radii. Charges and volumes are Bader's, and are null where the program warned of unstable basins at or beside the guest, and for Be, whose charges proved erratic. Moments are Hirshfeld's, and in a host that is otherwise no magnet a small one on the cell alone may be an artefact. atoms_near lists those within 3.6 Å of the guest, by their x, y and z from it in Å. band is at the one k-point, and gives each image's distance of the guest from its start in Å, and its energy in eV. Of the other bands, an unfinished one was usually stopped as too high, so its top is no saddle, and one to no well ends under 0.05 eV below its top. band's_warnings are the program's own codes. estimated_change_at_a_relaxed_volume_eV comes from the pressures and the bulk modulus, and isn't included in any value.", "lab_check": "This sort of host hasn't been checked. In metallic glasses, changes between guests in the main method's mean activation over the host's own atom missed those in measured activation energies of diffusion by 105% of their size.", "known_errors": "Sites differ, and one guest's barriers in one host scatter by a median 60% of their mean. A missed path leaves a barrier too high. Twice as many bowed paths from another seed moved 48 barriers by a mean of 0.000 eV (0.0% of their mean size). Going from the one k-point to the mesh moved 1309 barriers of voids and vacancies by a mean of 0.05 eV (5% of their mean size), and a 3×3×3 mesh then moved 16 voids' barriers by a mean of 0.02 eV (1% of their mean size). VASP's r²SCAN, on the same structures, differed from 23 barriers by a mean of 0.005 eV (0.5% of their mean size). The test of a top's order left 13 voids' barriers unchanged, 12 of them in metallic glasses. Three more, in trial cells of nitrides, gave no comparison, as the repeat found a lower start. No larger cell was tried.", "the_host": {"cells": "3 periodic cells with no surface, chosen from four or five for a low energy and no strong Bragg peak, though so small a cell can be partly ordered or demixed. Learned potentials quenched them from the melt (NEP89, under 1 GPa, at about 40 and 200 K/ps). The learned PET-MAD-S 1.6 annealed each briefly and kept whichever of 470 or more local disturbances, swaps of unlike atoms among them, lowered it, and r²SCAN relaxed it to about zero stress. Such a glass can still settle further, and a deposited film can be more porous, less pure or crystalline.", "atoms_in_a_cell": {"C": 36, "Mo": 72}, "in_r²SCAN_without_spin": {"density_g_cm3": 9.02, "one_cell's_rough_bulk_modulus_GPa": 280, "states_at_the_Fermi_level_per_eV_and_atom": 0.53, "mean_Bader_charges_e": {"C": -1.48, "Mo": 0.74}}}, "over_the_hops": {"on_Mo_sites": {"substitution_energy_eV": {"count": 4, "mean": {"r²SCAN": 0.5, "PBEsol": 0.36, "RPBE": 0.49}, "r²SCAN's_range": [-0.29, 1.69], "r²SCAN's_standard_error": 0.42, "methods'_agreement_beyond_0.05_eV": {"on_each_member's_sign": {"agree": 3, "disagree": 0, "too_close_to_tell": 1}, "on_each_pair's_order": {"agree": 6, "disagree": 0}}}, "binding_to_the_vacancy_eV": {"count": 3, "mean": {"r²SCAN": 0.08, "PBEsol": 0.11, "RPBE": 0.08}, "r²SCAN's_range": [-0.05, 0.2], "r²SCAN's_standard_error": 0.07, "methods'_agreement_beyond_0.05_eV": {"on_each_member's_sign": {"agree": 3, "disagree": 0}, "on_each_pair's_order": {"agree": 2, "disagree": 1}}}, "barrier_eV": {"count": 1, "mean": {"r²SCAN": 1.35, "PBEsol": 1.21, "RPBE": 1.16}, "methods'_agreement_beyond_0.05_eV": {"on_each_member's_sign": {"agree": 1, "disagree": 0}}}, "activation_over_the_host's_own_atom_eV": {"count": 1, "mean": {"r²SCAN": 0.4, "PBEsol": 0.39, "RPBE": 0.37}, "methods'_agreement_beyond_0.05_eV": {"on_each_member's_sign": {"agree": 1, "disagree": 0}}}}}, "hops": [{"hop": 1, "cell": 1, "between_sites_of": "Mo", "no_barrier": "From both sites the guest relaxed to within 1 Å of one place, so it makes no hop between them.", "substitution_energy_eV": {"r²SCAN": -0.29, "PBEsol": -0.43, "RPBE": -0.24}, "binding_to_the_vacancy_eV": {"r²SCAN": -0.05, "PBEsol": -0.05, "RPBE": -0.09}, "barrier_of_the_host's_own_atom_eV": {"r²SCAN": 0.32, "PBEsol": 0.25, "RPBE": 0.34}, "vacancy's_formation_energy_with_no_guest_eV": {"r²SCAN": 1.56, "PBEsol": 1.97, "RPBE": 1.5}, "in_r²SCAN": {"with_no_vacancy": {"distance_from_the_site_Å": 0.4, "neighbours": {"Mo": {"count": 8, "shortest_Å": 2.5, "mean_Å": 2.68}}, "charge_e": -0.45, "volume_Å³": 15.7, "moment_μB": 0.0}, "at_the_start": {"neighbours": {"C": {"count": 1, "shortest_Å": 2.17, "mean_Å": 2.17}, "Mo": {"count": 7, "shortest_Å": 2.59, "mean_Å": 2.7}}, "charge_e": -0.26, "volume_Å³": 17.2, "moment_μB": 0.0, "atoms_near": "C 0.70 0.99 1.79; Mo 1.97 -1.68 0.00; Mo -0.19 1.82 -1.90; Mo 0.31 -1.16 2.41; Mo -1.80 -0.53 -1.96; Mo 1.72 2.12 0.09; Mo 1.63 -0.27 -2.21; Mo -0.95 -2.62 0.27; C -2.62 -1.50 -0.33; Mo -2.68 -0.72 1.75; Mo 2.63 0.27 2.02; C -1.71 2.85 -0.86"}}}, {"hop": 2, "cell": 1, "between_sites_of": "Mo", "no_barrier": "From both sites the guest relaxed to within 1 Å of one place, so it makes no hop between them.", "substitution_energy_eV": {"r²SCAN": 1.69, "PBEsol": 1.71, "RPBE": 1.7}, "binding_to_the_vacancy_eV": {"r²SCAN": 0.08, "PBEsol": 0.27, "RPBE": 0.15}, "barrier_of_the_host's_own_atom_eV": {"r²SCAN": 1.57, "PBEsol": 1.57, "RPBE": 1.57}, "vacancy's_formation_energy_with_no_guest_eV": {"r²SCAN": 2.3, "PBEsol": 2.8, "RPBE": 2.22}, "in_r²SCAN": {"with_no_vacancy": {"distance_from_the_site_Å": 0.6, "neighbours": {"Mo": {"count": 9, "shortest_Å": 2.57, "mean_Å": 2.76}}, "charge_e": -0.32, "volume_Å³": 15.2, "moment_μB": 0.0}, "at_the_start": {"neighbours": {"C": {"count": 1, "shortest_Å": 2.31, "mean_Å": 2.31}, "Mo": {"count": 7, "shortest_Å": 2.56, "mean_Å": 2.74}}, "charge_e": 0.03, "volume_Å³": 16.0, "moment_μB": 0.0, "atoms_near": "C 1.45 -0.41 1.76; Mo 2.53 0.40 0.08; C -0.79 -1.28 -2.19; Mo -2.34 0.02 -1.26; Mo -1.56 1.68 1.40; Mo -1.14 -2.44 -0.43; C -1.78 1.97 -0.68; Mo 1.39 -2.33 0.54; Mo 0.97 2.53 0.92; C -1.45 -0.26 2.46; Mo 1.42 -1.46 -2.05; C 2.11 2.26 -0.81; Mo -3.27 -0.29 1.21; Mo 0.34 -1.64 3.07; Mo 0.21 1.06 3.33; C -0.34 -3.19 1.59"}}}, {"hop": 3, "cell": 2, "between_sites_of": "Mo", "no_barrier": "From both sites the guest relaxed to within 1 Å of one place, so it makes no hop between them.", "no_binding": "The guest's places with and without the vacancy are 1.5 Å apart, so the difference between two sites might count as binding.", "doubts": ["At the start, the guest lies over 1 Å from its place in the hop of the host's own atom."], "substitution_energy_eV": {"r²SCAN": 0.2, "PBEsol": -0.01, "RPBE": 0.11}, "barrier_of_the_host's_own_atom_eV": {"r²SCAN": 0.85, "PBEsol": 0.68, "RPBE": 0.78}, "vacancy's_formation_energy_with_no_guest_eV": {"r²SCAN": 2.46, "PBEsol": 2.88, "RPBE": 2.36}, "in_r²SCAN": {"with_no_vacancy": {"distance_from_the_site_Å": 0.2, "neighbours": {"Mo": {"count": 10, "shortest_Å": 2.62, "mean_Å": 2.83}}, "charge_e": -0.45, "volume_Å³": 16.3, "moment_μB": 0.0}, "at_the_start": {"neighbours": {"Mo": {"count": 6, "shortest_Å": 2.54, "mean_Å": 2.71}}, "charge_e": -0.23, "volume_Å³": 17.9, "moment_μB": 0.0, "atoms_near": "Mo 2.43 -0.63 0.42; Mo -2.02 1.16 1.21; Mo -0.71 -0.79 2.45; Mo -1.49 1.60 -1.71; Mo 0.32 -2.72 0.45; C -2.73 0.36 -0.52; Mo 2.13 1.16 -1.53; C -0.13 -2.40 -1.60; C 2.57 1.54 0.75; C -1.25 -0.09 -2.85; Mo 1.72 -1.66 -2.23; C 0.47 2.32 -2.31; C -0.11 1.29 3.07; Mo 1.84 0.68 2.70"}}}, {"hop": 4, "cell": 3, "between_sites_of": "Mo", "barrier_eV": {"r²SCAN": 1.35, "PBEsol": 1.21, "RPBE": 1.16}, "end_over_start_eV": {"r²SCAN": 0.27, "PBEsol": 0.16, "RPBE": 0.17}, "substitution_energy_eV": {"r²SCAN": 0.41, "PBEsol": 0.17, "RPBE": 0.39}, "binding_to_the_vacancy_eV": {"r²SCAN": 0.2, "PBEsol": 0.11, "RPBE": 0.19}, "activation_over_the_host's_own_atom_eV": {"r²SCAN": 0.4, "PBEsol": 0.39, "RPBE": 0.37}, "barrier_of_the_host's_own_atom_eV": {"r²SCAN": 0.75, "PBEsol": 0.71, "RPBE": 0.61}, "vacancy's_formation_energy_with_no_guest_eV": {"r²SCAN": 1.33, "PBEsol": 1.71, "RPBE": 1.27}, "log10_of_the_hop's_rate_per_s": {"100 °C": {"r²SCAN": -5.3, "PBEsol": -3.4, "RPBE": -2.8, "spread": 2.5}, "400 °C": {"r²SCAN": 3.0, "PBEsol": 4.1, "RPBE": 4.4, "spread": 1.4}}, "in_r²SCAN": {"with_no_vacancy": {"distance_from_the_site_Å": 0.6, "neighbours": {"Mo": {"count": 9, "shortest_Å": 2.47, "mean_Å": 2.71}}, "charge_e": -0.46, "volume_Å³": 15.0, "moment_μB": 0.0}, "at_the_start": {"neighbours": {"Mo": {"count": 9, "shortest_Å": 2.48, "mean_Å": 2.71}}, "charge_e": -0.49, "volume_Å³": 15.5, "moment_μB": 0.0, "atoms_near": "Mo 1.54 -1.74 0.85; Mo -1.39 0.07 -2.11; Mo -2.23 0.69 1.09; Mo -0.28 2.43 -0.88; Mo 2.50 0.78 0.32; Mo -1.60 -2.13 -0.25; C 2.38 -0.87 -1.03; C -0.71 0.75 2.58; Mo 0.78 -2.00 -1.81; C 1.25 2.44 0.71; Mo -0.74 -1.28 2.62; Mo 1.73 0.61 -2.47; C -2.52 -1.40 1.51; C -2.98 -1.26 -1.51"}, "at_the_top": {"neighbours": {"C": {"count": 2, "shortest_Å": 2.02, "mean_Å": 2.15}, "Mo": {"count": 8, "shortest_Å": 2.61, "mean_Å": 2.87}}, "charge_e": 0.14, "volume_Å³": 16.5, "moment_μB": 0.0, "atoms_near": "C -1.68 -0.10 1.12; C 0.81 1.65 -1.33; Mo 0.68 -2.43 -0.67; Mo 2.11 -0.04 -1.54; Mo -1.49 2.01 1.04; Mo -1.52 -2.15 1.09; Mo 1.97 2.10 0.42; Mo -2.93 -0.19 -0.53; Mo -0.67 0.13 3.07; Mo -1.04 1.57 -2.52; C 1.49 -1.65 -2.57; C 3.45 0.48 0.19; Mo 3.10 -1.58 0.62; Mo 0.94 -2.22 2.59"}, "moving_most_across_the_top": "the guest", "at_the_end": {"neighbours": {"C": {"count": 1, "shortest_Å": 2.22, "mean_Å": 2.22}, "Mo": {"count": 8, "shortest_Å": 2.55, "mean_Å": 2.79}}, "charge_e": -0.09, "volume_Å³": 15.4, "moment_μB": 0.0}, "jump_Å": 2.97, "neighbours_left_behind": 6, "other_atoms_that_moved_over_1_Å": [], "band": [[0.0, 0.0], [0.3, 0.15], [1.1, 0.88], [1.9, 1.4], [2.4, 0.94], [2.7, 0.44], [3.0, 0.27]], "moved_with_spin": false, "rise_in_the_cell's_pressure_from_start_to_top_GPa": 0.12, "estimated_change_at_a_relaxed_volume_eV": {"barrier": 0.0}}}], "run_times": ["r²SCAN relaxations and elastic bands in our DFT code, for a hop into a vacancy, 4 runs (107 atoms): 26 to 34 s each on one H200.", "searches for lower electronic states, and single points in r²SCAN, PBEsol and RPBE, in our DFT code, 5 runs (107 to 108 atoms): 27 to 96 s each on one H200.", "a search for paths on the learned potential PET-MAD-S 1.6, 4 runs (107 atoms): 42 to 792 s each on 4 vCPUs (AMD EPYC).", "r²SCAN relaxations and elastic bands in our DFT code, for a hop into a vacancy, 4 runs (107 atoms): 16 to 31 s each on one H100.", "searches for lower electronic states, and single points in r²SCAN, PBEsol and RPBE, in our DFT code, 10 runs (107 to 108 atoms): 28 to 87 s each on one H100.", "r²SCAN relaxations in our DFT code, of a guest on the host's site, 4 runs (108 atoms): 173 to 213 s each on 8 vCPUs (AMD EPYC 9755).", "r²SCAN relaxation of an element's crystal in our DFT code, 2 runs (1 to 2 atoms): 7 to 9 s each on 8 vCPUs (AMD EPYC).", "PBEsol relaxation of an element's crystal in our DFT code, 2 runs (1 to 2 atoms): 6 to 7 s each on 8 vCPUs (AMD EPYC).", "RPBE relaxation of an element's crystal in our DFT code, 2 runs (1 to 2 atoms): 6 to 7 s each on 8 vCPUs (AMD EPYC)."]}